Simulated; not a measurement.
{"formula": "AgI3O8", "space_group": "Pnc2", "property": "point defect", "of": {"defect": "interstitial Ag"}, "method": {"name": "DD-RSH-CAM supercell at one k-point, with the atoms held where r²SCAN left them after a search in PBEsol, and corrected for its size", "program": "VASP 6.6.1, with our DFT code for the band gap and the permittivities, and pydefect 0.10.1 for the correction"}, "notes": ["Charges from +3 to −1 were calculated, in a supercell of 96 atoms whose images lie 11.6 Å apart. There, at one mean-value k-point, away from Γ, VASP relaxed ten defect structures with PBEsol, and then, with r²SCAN, the best at each charge that the defect held. A relaxation stops, often at its first step in the second functional, once it is predicted to gain under 4 meV more in the first or 8 meV in the second, and that gain is counted. One that runs out of steps may have up to 50 meV left. The size correction (after Kumagai and Oba) uses a static permittivity of 8 to 22 by axis.", "Where Ag has a partly filled d or f shell, its levels are less sure, since its structures and spins come from semilocal functionals, and a hybrid too can misplace such a shell.", "Only its likeliest places were calculated, so a lower one may have been missed. Only the nearest neighbours are listed, so longer bonds may be left out.", "In our tests on nine oxides of Zn, Cd or main-group metals, DD-RSH-CAM's gap was always wider than the measured one, by 0.7 eV on average. So this gap may be too wide, and levels may lie nearer one edge or both than is given.", "The remaining notes are on the crystal's structure and ground state.", "r²SCAN puts Cu's and Ag's filled d levels too high, so such a compound's gap is typically 0.8 to 1.5 eV too narrow, and can close.", "With spin–orbit coupling a gap in r²SCAN is usually too narrow, so it needn't be nearer the real one than the gap without."], "caution": "Some of these results are doubtful; see the notes after them.", "structure": {"cell": {"a": 8.19, "b": 8.168, "c": 11.74}, "sites": [["Ag", "2a", 0, 0, 0], ["Ag", "2b", 0.5, 0, 0.028], ["I", "2a", 0, 0, 0.5731], ["I", "2b", 0.5, 0, 0.4507], ["I", "4c", 0.2542, 0.2192, 0.8221], ["I", "4c", 0.2717, 0.7445, 0.705], ["O", "4c", 0.0526, 0.1655, 0.67], ["O", "4c", 0.079, 0.2454, 0.4124], ["O", "4c", 0.2348, 0.5689, 0.6152], ["O", "4c", 0.2336, 0.5903, 0.0877], ["O", "4c", 0.2755, 0.0031, 0.8461], ["O", "4c", 0.3331, 0.5445, 0.8531], ["O", "4c", 0.4188, 0.2387, 0.4379], ["O", "4c", 0.4876, 0.7382, 0.1822]], "relaxed_in": "r²SCAN", "starting_structure": "a measured one from the Crystallography Open Database"}, "values": {"host_band_gap_eV": 5.27, "stable_charges": [1, -1], "transition_levels": [{"charges": "+1/-1", "above_valence_band_eV": 3.37, "below_conduction_band_eV": 1.89}]}, "ground_state": {"method": "r²SCAN", "program": "our DFT code", "energy_above_hull_meV_per_atom": 0, "magnetic_order": "none"}, "notes_on_the_results": {"notes": ["VASP then ran DD-RSH-CAM on three of the defect's structures and on the perfect cell, with the atoms held. Those are the states that were stable in r²SCAN or might become so, with any other spin that lay lowest in PBEsol but that neither of the two could hold, and the hybrid hasn't tested any other charge. The valence-band top is the perfect cell's highest level, moved by r²SCAN's step from its k-point to the true top, and the gap of 5.3 eV is DD-RSH-CAM's by our DFT code. These values leave out spin–orbit coupling, which narrows the ground state's gap by 0.22 eV. DD-RSH-CAM's share of exact exchange falls from 100% at short range to 24% at long range, which is the inverse of the crystal's electronic permittivity, and is half way between at 0.4 Å.", "As the Fermi level rises through the gap, the defect's charge goes from +1 to −1. (+1/−1) lies 3.37 eV above the valence-band top and 1.89 eV below the conduction-band bottom. It takes more than one electron at once (negative U), and there the charge 0 lies 0.58 eV higher.", "Counting from the valence-band top, the study from r²SCAN's energies, in HSE06's gap of 3.7 eV, has (+1/−1) at 2.06 eV. That puts (+1/−1) 1.67 eV below HSE06's conduction-band bottom.", "At a charge of +1, it has 4 O at 2.22 to 2.42 Å. At a charge of −1, it has 2 O at 2.16 Å, and one O atom has moved 1.4 Å towards it.", "At a charge of −1, DD-RSH-CAM leaves a force of 1.9 eV/Å, net of any in the perfect cell, on an atom, so that state might gain up to some tenths of an eV by relaxing.", "The remaining notes are on the crystal's structure and ground state.", "The ground state's band edges weren't searched for again with spin–orbit coupling, so its gap with that may be too wide."], "on_the_method": {"known_error": "This sort of defect wasn't checked systematically, but donors' levels deeper than 0.1 eV were 0.4 eV from measured ones on average, and anion vacancies' 0.2 eV."}}, "run_times": {"this_property": ["Our DFT code, r²SCAN DFPT permittivity and Born charges with their ground state (48 atoms, 24 k-points, further k-points of its own for the field's response): 69 s on 16 vCPUs (AMD EPYC).", "Our DFT code, RPA@r²SCAN dielectric matrix at one q-point with its ground state (48 atoms, 1 k-point, 3,276 empty bands, 100 eV screening cutoff): 2.0 min on 16 vCPUs (AMD EPYC).", "Our DFT code, DD-RSH-CAM single point (48 atoms, 18 k-points): 8.6 min on 32 vCPUs (AMD EPYC).", "Our DFT code, DD-RSH-CAM's screened stand-in single point with band energies (48 atoms, 18 k-points, bands at 2 k-points): 22 min on 32 vCPUs (Intel Xeon).", "Our DFT code, r²SCAN single point (48 atoms, 18 k-points): 40 s on 4 vCPUs (AMD EPYC).", "Our DFT code, HSE06 single point with band energies (48 atoms, 18 k-points, bands at 2 k-points): 9.1 min on 32 vCPUs (AMD EPYC).", "Our DFT code, r²SCAN single point with band energies (48 atoms, 24 k-points, bands at 4 k-points): 23 s on 16 vCPUs (AMD EPYC).", "Our DFT code, r²SCAN DFPT Γ-point phonons, permittivity and Born charges with their ground state (48 atoms, 24 k-points, further k-points of its own for the field's response): 8.5 min on 16 vCPUs (AMD EPYC).", "pydefect, finite-size charge corrections, 20 runs: 1 to 7 s each on 4 vCPUs, summing to 53 s.", "Its runs, timed or not, include those on the perfect crystal, and the semilocal search for the defect's structures."]}}